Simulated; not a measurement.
{"formula": "Sr2CdUO6", "space_group": "P2_1/c", "property": "Seebeck coefficient against doping and temperature", "of": {"carriers": "holes"}, "method": {"name": "Boltzmann equation at a constant relaxation time, on HSE06's bands with spin–orbit coupling, as our own script fitted them to its levels and r²SCAN's", "program": "The DFT code and BoltzTraP2 26.3.1", "known_error": "In our only tests with gaps over 1 eV in r²SCAN, on three oxides and TiCoSb, whose gaps reach 2.2 eV, it fell short of all 14 measured coefficients, typically by a third. Our checks add no k-points between the lines that a note describes, so a value can occasionally be off by several times what they show, above all where many bands cross near an edge, as in a supercell."}, "notes": ["Each mass is that of one parabolic band with as many holes and the same conductivity or Seebeck coefficient.", "The values without an axis are for grains of all orientations side by side. In so low a symmetry the axes are the conductivity's principal ones, which are found anew at each doping and temperature.", "While one sign of carrier conducts, the coefficient depends on how the relaxation time changes with energy, and not on its length. The second set of values has scattering in proportion to the density of states, which in doped crystals missed measurements by more, nearly always falling short, and sometimes had the wrong sign.", "Doping only moves the Fermi level in the static crystal's bands, which is crude at 10²¹ per cm³. Phonon drag and polarons are left out, and whether the crystal can be so doped or so heated isn't calculated.", "The remaining notes are on the crystal's structure and ground state.", "Where empty 5f levels set the gap, that in r²SCAN can be far narrower than a hybrid functional's, and we haven't tested it against measurement.", "With spin–orbit coupling a gap in r²SCAN is usually too narrow, so it needn't be nearer the real one than the gap without."], "caution": "Some of these results are doubtful; see the notes after them.", "values": {"net_doping_per_cm3": [1e+18, 1e+19, 1e+20, 1e+21], "seebeck_coefficient_microvolt_per_K": {"300 K": [657, 460, 269, 115], "600 K": [755, 557, 360, 172], "900 K": [794, 595, 397, 201]}, "seebeck_coefficient_with_scattering_by_density_of_states_microvolt_per_K": {"300 K": [565, 368, 185, 60], "600 K": [684, 486, 292, 123], "900 K": [745, 547, 350, 165]}, "seebeck_coefficient_by_axis_microvolt_per_K": {"best conducting": {"300 K": [651, 454, 264, 109], "600 K": [747, 549, 352, 164], "900 K": [786, 587, 389, 193]}, "second": {"300 K": [655, 457, 267, 111], "600 K": [752, 554, 357, 171], "900 K": [794, 595, 397, 207]}, "third": {"300 K": [671, 473, 283, 130], "600 K": [772, 574, 377, 185], "900 K": [804, 606, 407, 205]}}, "conductivity_over_relaxation_time_1e18_per_ohm_m_s": {"300 K": [0.016, 0.16, 1.6, 14], "600 K": [0.013, 0.13, 1.3, 12], "900 K": [0.011, 0.11, 1.1, 10]}, "conductivity_over_relaxation_time_by_axis_1e18_per_ohm_m_s": {"best conducting": {"300 K": [0.021, 0.21, 2.1, 18], "600 K": [0.016, 0.16, 1.6, 14], "900 K": [0.013, 0.13, 1.3, 12]}, "second": {"300 K": [0.016, 0.16, 1.5, 13], "600 K": [0.012, 0.12, 1.2, 11], "900 K": [0.01, 0.1, 1.0, 9.5]}, "third": {"300 K": [0.012, 0.12, 1.2, 11], "600 K": [0.011, 0.11, 1.1, 10], "900 K": [0.0096, 0.096, 0.96, 9.1]}}, "fermi_level_below_the_valence_band_top_eV": {"300 K": [-0.12, -0.06, 0.0, 0.09], "600 K": [-0.32, -0.2, -0.08, 0.06], "900 K": [-0.54, -0.36, -0.18, 0.02]}, "conductivity_mass_in_electron_masses": {"300 K": [1.7, 1.7, 1.8, 2.0], "600 K": [2.1, 2.1, 2.2, 2.3], "900 K": [2.6, 2.6, 2.6, 2.8]}, "seebeck_mass_in_electron_masses": {"300 K": [3.6, 3.6, 3.7, 4.3], "600 K": [3.8, 3.8, 3.8, 3.7], "900 K": [3.4, 3.4, 3.4, 3.2]}, "highest_power_factor_over_relaxation_time_1e10_W_per_m_K2_s": {"300 K": 19, "600 K": 36, "900 K": 41}, "doping_at_that_power_factor_per_cm3": {"300 K": 8e+20, "600 K": 1e+21, "900 K": 1e+21}, "seebeck_coefficient_at_that_power_factor_microvolt_per_K": {"300 K": 126, "600 K": 172, "900 K": 201}, "gap_of_these_bands_eV": 3.47}, "structure": {"cell": {"a": 5.902, "b": 6.06, "c": 10.219, "beta": 124.8}, "sites": [["Sr", "4e", 0.2344, 0.0493, 0.7476], ["Cd", "2a", 0, 0, 0], ["U", "2d", 0.5, 0, 0.5], ["O", "4e", 0.1677, 0.19, 0.4526], ["O", "4e", 0.2547, 0.7191, 0.4424], ["O", "4e", 0.3637, 0.0391, 0.2633]], "relaxed_in": "r²SCAN", "starting_structure": "a calculated one from the Materials Project"}, "ground_state": {"method": "r²SCAN", "program": "dft", "energy_above_hull_meV_per_atom": 2, "magnetic_order": "none"}, "notes_on_the_results": {"notes": ["Those differ slightly, which adds to the error of any difference between the runs, and can by itself fail a check.", "The bands are r²SCAN's, corrected by a fit to HSE06's own levels at 38 k-points. Near the edges the fit misses a point that is left out of it by about 2 meV, on average.", "The bands have a gap of 3.47 eV, against a gap of 1.88 eV in r²SCAN with spin–orbit coupling. HSE06 places f bands only roughly, so these results would be unreliable if the narrow f bands of U lay near a band edge, which this calculation doesn't tell.", "Within 0.3 eV of their top, the valence bands have maxima at the zone-boundary point k = (0, 0.5, 0.5) (one valley, shared by 2 bands), at the zone-boundary point k = (0.5, 0, 0) (one valley, 0.03 eV lower) and at the zone-boundary point k = (0.5, 0, 0) (one valley, 0.09 eV lower). Here k is in the reciprocal axes of the conventional cell. Valleys with a barrier of under 15 meV between them count as one. Where two bands cross, the interpolation can make the crossing look like a valley.", "The sums count the calculated bands' states within 1.2 eV of the band edges, with BoltzTraP2's limit on the Fermi function's argument (fd._FD_XMAX) set to 60. For the second set, our script finds the mean squared velocity at each energy in bins of 0.005 meV, on up to eight randomly shifted k-meshes.", "BoltzTraP2 interpolated the bands from 1,129 k-points that symmetry leaves distinct, and misses further points near the edges by about 1 meV. The crystal's lattice planes lie up to 8.4 Å apart, so each k-point near a band edge was put on a line of 16 across the zone, at right angles to those planes. As a check, the sums were repeated with lines of half as many, and with a Fourier series that is smoother from one line to the next, each time with other random shifts. That changes the given tables of Seebeck coefficients and conductivities by 1% or less, with a coefficient's size taken as at least 86 μV/K and at most 500.", "The highest power factor is sought among the dopings of 10¹⁷ to 10²¹ per cm³ that give the coefficient the carriers' own sign, and leave the Fermi level within 0.5 eV of the gap. At 600 and 900 K it is still rising at one of those limits."]}, "run_times": {"this_property": ["r²SCAN+SOC single point with band energies, 6 runs (20 atoms, 36 k-points): from 12 s (bands at 5 k-points) to 82 s (bands at 76 k-points) on 16 vCPUs, summing to 4.7 min.", "Gaussian-process model of a hybrid's correction to the bands, 3 runs: 1 to 2 s each on 4 vCPUs (AMD EPYC), summing to 5 s.", "HSE06+SOC single point with band energies, 4 runs (20 atoms, 18 k-points, light settings): from 8.1 min to 8.8 min (both of those: bands at 6 k-points) on 32 vCPUs, summing to 34 min.", "r²SCAN+SOC single point with band energies, 12 runs (20 atoms, 36 k-points): from 2.8 min (bands at 80 k-points) to 5.6 min (bands at 79 k-points) on 16 vCPUs (Intel Xeon), summing to 48 min.", "BoltzTraP2, band interpolation and Boltzmann transport, 3 runs (20 atoms, 16 bands): from 24 s (1,129 irreducible k-points) to 27 s (572 irreducible k-points) on 4 vCPUs (AMD EPYC), summing to 78 s.", "BoltzTraP2, band interpolation and search for valleys (20 atoms, 16 bands, 184 irreducible k-points): 4 s on 4 vCPUs (AMD EPYC).", "Together these used 32 vCPU-hours."]}}